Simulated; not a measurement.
{"formula": "K3WN3", "space_group": "Cmcm", "property": "electric field gradients and quadrupole couplings", "method": {"name": "r²SCAN", "program": "dft", "known_error": "In our tests on 74 crystals, 83 quadrupole couplings of various elements lay typically 10% from the measured ones, and within 25% four times in five, though small ones can be far off."}, "notes": ["The gradients are for atoms at rest. Vzz is the tensor's principal value of largest size. A coupling is the size of eQVzz/h, for the isotope's tabulated quadrupole moment Q (Stone, IAEA, INDC(NDS)-0833, 2021). A site's number counts its element's sites in the structure's order.", "Spin–orbit coupling is left out, which can move the gradients at and beside W. In our tests it moved some heavy elements' by next to nothing, and Bi's in Bi₂Se₃ by over half.", "We haven't compared a gradient at W with measurement, so the known error doesn't cover it.", "The remaining notes are on the crystal's structure and ground state.", "The gap in r²SCAN is typically 20 to 30% too narrow, by our tests."], "structure": {"cell": {"a": 12.137, "b": 7.096, "c": 6.458}, "sites": [["K", "4c", 0, 0.3618, 0.25], ["K", "8e", 0.2363, 0, 0], ["W", "4c", 0, 0.8493, 0.25], ["N", "4a", 0, 0, 0], ["N", "8g", 0.1229, 0.7021, 0.25]], "relaxed_in": "r²SCAN", "starting_structure": "a guess, made by putting other elements into another crystal's structure, and relaxing or resizing it with learned potentials"}, "values": {"sites": {"K1": {"Vzz_1e21_V_per_m2": -3.97, "asymmetry": 0.47, "isotope": "39K", "quadrupole_coupling_size_MHz": 5.79, "highest_NQR_line_MHz": 3.0}, "K2": {"Vzz_1e21_V_per_m2": -2.77, "asymmetry": 0.53, "isotope": "39K", "quadrupole_coupling_size_MHz": 4.04, "highest_NQR_line_MHz": 2.11}, "W": {"Vzz_1e21_V_per_m2": 10.6, "asymmetry": 0.72}, "N1": {"Vzz_1e21_V_per_m2": 2.01, "asymmetry": 0.8, "Vzz_axis": "at 73° to its shortest bond (to W)", "isotope": "14N", "quadrupole_coupling_size_MHz": 0.994, "highest_NQR_line_MHz": 0.944}, "N2": {"Vzz_1e21_V_per_m2": -3.24, "asymmetry": 0.65, "Vzz_axis": "at 21° to its shortest bond (to W)", "isotope": "14N", "quadrupole_coupling_size_MHz": 1.6, "highest_NQR_line_MHz": 1.46}}}, "ground_state": {"method": "r²SCAN", "program": "dft", "energy_above_hull_meV_per_atom": 0, "magnetic_order": "none"}, "notes_on_the_results": {"notes": ["By Löwdin's projections, N1's p orbital along the axis of Vzz holds 1.45 electrons, and the two across it 1.49 each on average; N2's p orbital along the axis of Vzz holds 1.49 electrons, and the two across it 1.44 each on average. These counts move charge from anions to cations, so they compare only between sites with like neighbours, and to about 0.03 electron. In our tests an imbalance of under 0.2 electron followed the gradient poorly."]}, "run_times": {"this_property": ["r²SCAN single point with electric field gradients (14 atoms, 126 k-points): 17 s on 4 vCPUs (Intel Xeon).", "r²SCAN single point (14 atoms, 126 k-points): 21 s on 4 vCPUs (Intel Xeon).", "Together these used 2.5 vCPU-minutes."]}}